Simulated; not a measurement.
{"formula": "Li3Mg2PuO6", "space_group": "C2/m", "property": "orbital make-up of the electronic states", "method": {"name": "r²SCAN+U (U = 1 eV on Pu), with Löwdin's projections of the states", "program": "dft", "known_error": "We haven't tested it with a U on an f shell, and without a U another choice of orbitals often changes a share by 10 to 60% of itself, and typically moves a centre by 0.1 eV, or by 0.3 for an early metal's d and 0.7 for a metal's p."}, "notes": ["The DFT code projects the states on free atoms' orbitals, made orthogonal by Löwdin's method, and our own script averages over energy, so counts and shares are approximate.", "A shell's centre is the mean energy of the middle 80% of its filled states, over all its element's atoms, and its marks are the means around their 10% and 90% points. Its count includes its share of the bonds, so a formally empty shell has one too.", "What a shell has below the lowest energy that is counted, as in the 2s bands of N, O and F, is left out, so its count can be short.", "Energies are from the valence-band top, and states are counted down to −12 eV. A shell may have gaps between its marks, so its centre is a mean and needn't be a level. Weight in a distant band can pull a mark far out, and the centre too.", "The U lowers the filled states of the shell that it acts on and raises the empty ones, so these figures depend on its size.", "In reality the 5f states of Pu are much changed by spin–orbit coupling and by correlation, which are left out, so their figures are only a rough guide.", "The shares of the highest filled and the lowest empty state are means over any states that are degenerate with them. Those within 0.3 eV can differ, since a flatter band nearby can outweigh that state.", "The rest of the states lies in shells that aren't named, such as most elements' outer s, or in no orbital, as between the atoms. Most metals' empty p shells aren't projected on, so their neighbours' counts and shares take in part of that weight.", "The d shell of Pu is wide enough to take in part of the neighbours' states, so its weight in the filled states can be too high.", "The remaining notes are on the crystal's structure and ground state.", "r²SCAN+U can choose the wrong magnetic order, or give one to a crystal that really has none."], "caution": "The crystal's structure or ground state is in some doubt; see the notes after the results.", "values": {"filled_shells": {"Pu 6d": {"electrons_per_atom": 1.7, "centre_eV": -3.58, "lower_mark_eV": -4.5, "upper_mark_eV": -2.2}, "Pu 5f": {"electrons_per_atom": 4.7, "centre_eV": -1.45, "lower_mark_eV": -3.1, "upper_mark_eV": -0.1}, "O 2p": {"electrons_per_atom": 5.1, "centre_eV": -2.23, "lower_mark_eV": -3.9, "upper_mark_eV": -0.8}}, "shares_within_0.3_eV_of_the_valence_band_top_percent": {"Pu 5f": 52, "O 2p": 44, "the rest": 3}, "shares_within_0.3_eV_of_the_conduction_band_bottom_percent": {"Pu 5f": 98, "O 2p": 1, "the rest": 1}, "shares_of_the_highest_filled_state_percent": {"O 2p": 50, "Pu 5f": 47, "the rest": 3}, "shares_of_the_lowest_empty_state_percent": {"Pu 5f": 99, "O 2p": 1, "the rest": 1}}, "structure": {"cell": {"a": 5.312, "b": 9.357, "c": 5.174, "beta": 108.19}, "sites": [["Li", "2a", 0, 0, 0], ["Li", "4g", 0, 0.309, 0], ["Mg", "4h", 0, 0.1673, 0.5], ["Pu", "2d", 0, 0.5, 0.5], ["O", "4i", 0.2343, 0, 0.728], ["O", "8j", 0.2416, 0.3312, 0.7347]], "relaxed_in": "r²SCAN+U (U = 1 eV on Pu)", "starting_structure": "a calculated one from the Alexandria database"}, "ground_state": {"method": "r²SCAN+U", "program": "dft", "energy_above_hull_meV_per_atom": 51, "magnetic_order": "antiferromagnetic"}, "notes_on_the_results": {"notes": ["The remaining notes are on the crystal's structure and ground state.", "The ground state's moments on plutonium are the spins alone, without the orbital moments that spin–orbit coupling brings. The real moments on plutonium, and their order, may be quite different, or they may vanish.", "The electrons with a U may settle in several states, and this is the lowest that a search found in this cell."]}, "run_times": {"this_property": ["r²SCAN+U single point with density of states (24 atoms, 75 k-points, 847-point k-mesh for the density of states, spin-polarised): 2.0 min on 16 vCPUs (Intel Xeon)."]}}